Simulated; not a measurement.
{"formula": "Ta2V3Ga", "space_group": "R-3m", "property": "electric field gradients and quadrupole couplings", "method": {"name": "r²SCAN", "program": "dft", "known_error": "In our tests on 74 crystals, 83 quadrupole couplings of various elements lay typically 10% from the measured ones, and within 25% four times in five, though small ones can be far off."}, "notes": ["The gradients are for atoms at rest. Vzz is the tensor's principal value of largest size. A coupling is the size of eQVzz/h, for the isotope's tabulated quadrupole moment Q (Stone, IAEA, INDC(NDS)-0833, 2021).", "Spin–orbit coupling is left out, which can move the gradients at and beside Ta. In our tests it moved some heavy elements' by next to nothing, and Bi's in Bi₂Se₃ by over half."], "caution": "Some of these results are doubtful; see the notes after them.", "structure": {"cell": {"a": 4.903, "c": 12.896}, "sites": [["Ta", "6c", 0, 0, 0.3748], ["V", "9d", 0.5, 0, 0.5], ["Ga", "3a", 0, 0, 0]], "relaxed_in": "r²SCAN", "starting_structure": "a calculated one from the Alexandria database"}, "values": {"sites": {"Ta": {"Vzz_1e21_V_per_m2": -5.12, "asymmetry": 0.0, "isotope": "181Ta", "quadrupole_coupling_size_MHz": 393, "highest_NQR_line_MHz": 84.2}, "V": {"Vzz_1e21_V_per_m2": 3.09, "asymmetry": 0.47, "isotope": "51V", "quadrupole_coupling_size_MHz": 3.88, "highest_NQR_line_MHz": 0.814}, "Ga": {"Vzz_1e21_V_per_m2": -5.3, "asymmetry": 0.0, "Vzz_axis": "along c", "isotope": "69Ga", "quadrupole_coupling_size_MHz": 21.9, "highest_NQR_line_MHz": 11.0}}}, "ground_state": {"method": "r²SCAN", "program": "dft", "energy_above_hull_meV_per_atom": 41, "magnetic_order": "none"}, "notes_on_the_results": {"notes": ["By Löwdin's projections, Ga's p orbital along the axis of Vzz holds 0.96 electrons, and the two across it 0.94 each on average. These counts move charge from anions to cations, so they compare only between sites with like neighbours, and to about 0.03 electron. In our tests an imbalance of under 0.2 electron followed the gradient poorly.", "At Ta and V, a coarser mesh of k-points may change the gradient by up to a quarter, or by 0.04 × 10²¹ V/m² where it is small."]}, "run_times": {"this_property": ["r²SCAN single point with electric field gradients (6 atoms, 17×17×17 k-mesh): 12 s on 16 vCPUs (AMD EPYC).", "r²SCAN single point with electric field gradients (6 atoms, 13×13×13 k-mesh): 23 s on 4 vCPUs (AMD EPYC).", "r²SCAN single point (6 atoms, 1,024 k-points): 13 s on 4 vCPUs (AMD EPYC).", "Together these used 5.6 vCPU-minutes."]}}